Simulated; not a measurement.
{"formula": "SrPb2As2", "space_group": "R-3m", "property": "Bader charges", "method": {"name": "r²SCAN+rVV10, with Bader's analysis of the density", "program": "our DFT code", "known_error": "In our tests on over 100 crystals, our DFT code's and VASP's mean charges of an element differed by 0.01 e in the median, and by about 0.3 e at most, in perchlorates, where our DFT code's match a calculation with all the electrons."}, "notes": ["A Bader charge is not an oxidation state: in a salt it's usually smaller, and in an alloy it also counts how the atoms share the space.", "Our own script averages the atoms' charges, and gives any maximum of the density on a bond between two like atoms of a non-metal or metalloid to those atoms.", "Electrons between the atoms, as in an electride, count as an atom's unless the density has a maximum there.", "The values leave out spin–orbit coupling.", "The remaining notes are on the crystal's structure and ground state.", "The ground state's two gaps alone don't show whether spin–orbit coupling has inverted the bands."], "caution": "The crystal's structure or ground state is in some doubt; see the notes after the results.", "values": {"mean_charges_e": {"Sr": 1.41, "Pb": 0.48, "As": -1.19}, "mean_basin_volumes_Å3": {"Sr": 19.7, "Pb": 30.9, "As": 34.1}}, "structure": {"cell": {"a": 4.295, "c": 28.141}, "sites": [["Sr", "3a", 0, 0, 0], ["Pb", "6c", 0, 0, 0.2143], ["As", "6c", 0, 0, 0.4016]], "relaxed_in": "r²SCAN+rVV10", "starting_structure": "a calculated one from the Alexandria database"}, "ground_state": {"method": "r²SCAN+rVV10", "program": "our DFT code", "energy_above_hull_meV_per_atom": 0, "magnetic_order": "none"}, "notes_on_the_results": {"notes": ["The remaining notes are on the crystal's structure and ground state.", "The ground state's bands, in r²SCAN+rVV10, touch or overlap only slightly, and that functional can close a real gap."]}, "run_times": {"this_property": ["Our DFT code, r²SCAN+rVV10 single point with Bader charges (5 atoms, 722 k-points): 26 s on 4 vCPUs (Intel Xeon)."]}}